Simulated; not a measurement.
{"formula": "NaTl2RhF6", "space_group": "Fm-3m", "property": "effective masses", "method": {"name": "r²SCAN without spin–orbit coupling or phonons, as the bare bands' conductivity masses, averaged over each edge's carriers at 300 K", "program": "The DFT code and BoltzTraP2 26.3.1"}, "notes": ["The distance to the next band is the least at one k-point, among the states within 0.1 eV of the edge.", "Spin–orbit coupling on its heavy atoms can change the masses markedly.", "Coordinates of k are in the reciprocal axes of the conventional cell.", "The remaining notes are on the crystal's structure and ground state.", "In our tests on compounds of Rh, Ir, Pd, Pt or Au with oxygen or a halogen, the gap in r²SCAN was typically 30 to 50% narrower than HSE06's, which may itself be too wide.", "With spin–orbit coupling a gap in r²SCAN is usually too narrow, so it needn't be nearer the real one than the gap without."], "caution": "Some of these results are doubtful; see the notes after them.", "structure": {"cell": {"a": 8.484}, "sites": [["Na", "4a", 0, 0, 0], ["Tl", "8c", 0.25, 0.25, 0.25], ["Rh", "4b", 0.5, 0.5, 0.5], ["F", "24e", 0.2657, 0, 0]], "relaxed_in": "r²SCAN", "starting_structure": "a measured one from the Crystallography Open Database"}, "values": {"electron_mass_mₑ": 1.2, "electron_density_of_states_mass_mₑ": 2.4, "effective_density_of_conduction_states_at_300_K_per_cm3": 9.1e+19, "conduction_bottom_at": "X", "distance_to_the_next_conduction_band_eV": 0.47, "hole_mass_mₑ": 11, "hole_density_of_states_mass_mₑ": 44, "effective_density_of_valence_states_at_300_K_per_cm3": 7.2e+21, "valence_top_at": "near k = (0.81, 0.33, 0.33)", "distance_to_the_next_valence_band_eV": 0.0}, "ground_state": {"method": "r²SCAN", "program": "dft", "energy_above_hull_meV_per_atom": 0, "magnetic_order": "none"}, "notes_on_the_results": {"notes": ["HSE06 puts the valence top at X, so the holes' masses may differ from these."], "on_the_method": {"known_error": "We have no test on bands as narrow as its holes', whose masses depend strongly on the functional, and whose real carriers often hop as small polarons."}}, "run_times": {"this_property": ["r²SCAN single point with band energies, 4 runs (10 atoms, 4×4×4 k-mesh): from 4 s (bands at 1 k-point) to 9 s (bands at 104 k-points) on 4 vCPUs (AMD EPYC), summing to 26 s.", "r²SCAN single point with band energies, 2 runs (10 atoms, 4×4×4 k-mesh, bands at 320 k-points): 5 to 9 s each on 16 vCPUs (AMD EPYC).", "BoltzTraP2, band interpolation and Boltzmann transport (10 atoms, 4 bands, 141 irreducible k-points): 5 s on 4 vCPUs (AMD EPYC).", "Together these used 5.8 vCPU-minutes."]}}